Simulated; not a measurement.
{"formula": "BaNb5O13", "space_group": "Pbcm", "property": "relaxed structure and formation energy", "method": {"name": "r²SCAN", "program": "dft", "known_error": "On oxides and halides in our tests, it missed measured formation enthalpies by 0.07 eV per atom and volumes by 1% on average. Its competing phases and elements may have used any of our builds. Put on one zero, their energies agreed within 0.13 meV per atom in nine of ten, but about one magnetic run in fifty ended in another state."}, "notes": ["A learned potential took the relaxation's first steps, and DFT finished it. No distortion of lower symmetry was looked for, except any that an order of spins or orbitals brings, so the crystal may be unstable against one.", "The hull is built from a list of measured and predicted phases of these elements, in the same method. Most of those were relaxed by a learned potential and then loosely by DFT, which in a few left the potential's cell as it was.", "In our tests the cohesive energies of 22 transition metals missed by 0.4 eV per atom on average, and a compound carries its elements' errors in proportion.", "A label such as Nb1 counts that element's sites, in the structure's order.", "The formation energy is relative to bcc Ba, bcc Nb and O₂ molecules.", "Our list of phases has no other structure of this formula, so none was compared.", "Without a U, r²SCAN can turn an insulating oxide or halide with moments into a metal.", "r²SCAN can give a metal moments that are too large, or that the real one lacks, and can choose the wrong order."], "caution": "Some of these results are doubtful; see the notes after them.", "values": {"formation_energy_eV_per_atom": -2.986, "energy_above_hull_meV_per_atom": 2, "cohesive_energy_eV_per_atom": 6.73, "band_gap_eV": 0.0, "states_at_fermi_level_per_eV_per_atom": 0.12, "unenhanced_sommerfeld_coefficient_mJ_per_K2_per_mol_of_atoms": 0.28, "density_g_per_cm3": 5.23, "volume_Å3_per_atom": 13.54, "magnetic_order": "ferromagnetic", "kind_of_order_is_decided_in_this_method": false, "net_moment_μB_per_formula_unit": 0.99, "dimensions_of_bonding": 3, "is_polar": false, "nearest_neighbours_Å": {"Nb–O": 1.85, "Ba–O": 2.65}, "neighbours": {"Ba": "9 O (7 at 2.65 to 2.93 and 2 at 3.34 Å) [1 more O at 3.72 Å]", "Nb1": "6 O (2 at 1.91, 2 at 1.92 and 2 at 2.26 Å) [NbO₆ octahedron, uneven bonds, angles 74 to 111°]", "Nb2": "6 O at 1.85 to 2.25 Å [NbO₆ octahedron, uneven bonds, angles 76 to 101°]", "Nb3": "6 O at 1.91 to 2.07 Å [NbO₆ octahedron, angles 77 to 98°]", "O1 and O2": "2 Nb at 1.91 to 2.02 Å (142 to 157° apart) and 1 Ba at 2.81 to 2.93 Å", "O3 and O6": "2 Nb at 1.89 to 2.03 Å (111 to 131° apart) and 1 Ba at 2.65 to 2.87 Å", "O4": "3 Nb (1 at 1.91, 1 at 2.18 and 1 at 2.25 Å)", "O5": "3 Nb (1 at 1.96, 1 at 2.07 and 1 at 2.26 Å)", "O7": "2 Nb at 1.85 and 2.03 Å (141° apart) and 1 Ba at 3.34 Å"}, "shortest_distances_of_other_pairs_Å": {"Nb–Nb": 3.25, "Ba–Nb": 3.82}, "lowest_mixture_of_other_formulas": [{"formula": "Nb12O29", "space_group": "C2/m", "share_of_atoms": 0.464, "formation_energy_eV_per_atom": -2.881, "structure_is_from": "the Materials Project"}, {"formula": "BaNb2O6", "space_group": "P2_1/c", "share_of_atoms": 0.438, "formation_energy_eV_per_atom": -3.121, "structure_is_from": "the Materials Project"}, {"formula": "Ba2Nb15O32", "space_group": "R-3", "share_of_atoms": 0.098, "formation_energy_eV_per_atom": -2.891, "structure_is_from": "the Materials Project"}], "energy_above_that_mixture_meV_per_atom": 2}, "structure": {"cell": {"a": 5.693, "b": 10.853, "c": 16.65}, "sites": [["Ba", "4d", 0.22, 0.1698, 0.25], ["Nb", "4c", 0.3222, 0.25, 0], ["Nb", "8e", 0.173, 0.5606, 0.0772], ["Nb", "8e", 0.3322, 0.6351, 0.636], ["O", "4d", 0.3753, 0.8369, 0.25], ["O", "8e", 0.0844, 0.5172, 0.6432], ["O", "8e", 0.1241, 0.7144, 0.1278], ["O", "8e", 0.1309, 0.1053, 0.5044], ["O", "8e", 0.3603, 0.626, 0.5119], ["O", "8e", 0.3988, 0.2482, 0.1121], ["O", "8e", 0.4187, 0.0011, 0.6374]], "relaxed_in": "r²SCAN", "before_relaxation": {"source": "a guess, made by putting other elements into another crystal's structure, and relaxing or resizing it with learned potentials", "space_group": "Pbcm", "cell": {"a": 5.713, "b": 10.839, "c": 16.699}, "sites": [["Ba", "4d", 0.2181, 0.1649, 0.25], ["Nb", "4c", 0.3222, 0.25, 0], ["Nb", "8e", 0.1699, 0.5628, 0.0774], ["Nb", "8e", 0.3378, 0.6346, 0.6357], ["O", "4d", 0.3787, 0.8438, 0.25], ["O", "8e", 0.088, 0.5171, 0.6405], ["O", "8e", 0.1253, 0.7149, 0.1315], ["O", "8e", 0.1291, 0.1065, 0.5049], ["O", "8e", 0.3575, 0.6256, 0.5117], ["O", "8e", 0.4008, 0.2469, 0.1119], ["O", "8e", 0.4157, 0.0021, 0.6372]]}}, "notes_on_the_results": {"notes": ["The states at the Fermi level are averaged over about 0.1 eV. Its bands overlap so little that this average may be what gives it most of them, so they and the Sommerfeld coefficient are only rough.", "Through its 9 O, Ba shares edges with 6 Nb, and corners with 6 Nb. Through its 6 O, Nb1 shares edges with 2 Nb, and corners with 2 Ba and 6 Nb (Nb–O–Nb 126 to 130°). Through its 6 O, Nb2 shares edges with 1 Ba and 1 Nb, and corners with 1 Ba and 7 Nb (Nb–O–Nb 126 to 142°). Through its 6 O, Nb3 shares edges with 2 Ba and 1 Nb, and corners with 1 Ba and 5 Nb (Nb–O–Nb 131 to 157°).", "The relaxed crystal is itself among the listed phases, one built by analogy with a form of KNb₅O₁₃.", "The magnetic order is undecided, since a rougher run with opposed spins, which are slight within the atomic spheres, ended near or below parallel spins and wasn't followed up.", "It has no gap, as the valence and conduction bands overlap, by at least 0.03 eV."]}, "run_times": {"relaxation_and_ground_state": ["The learned potential PET-MAD, first guess at the structure, which DFT may not use (76 atoms): 18 s on 4 vCPUs (Intel Xeon).", "r²SCAN single point, 16 runs: from 19 s (76 atoms, 24 k-points, light settings) to 1.8 min (76 atoms, 135 k-points, spin-polarised) on 16 vCPUs, summing to 13 min.", "r²SCAN relaxation, 2 runs (76 atoms, 48 k-points): 70 s (7 steps) and 2.4 min (spin-polarised, 8 steps) on 16 vCPUs (AMD EPYC).", "r²SCAN single point with band energies, 5 runs (76 atoms, 135 k-points, spin-polarised): from 1.9 min (bands at 7 k-points) to 4.6 min (bands at 77 k-points) on 16 vCPUs, summing to 17 min.", "Together these used 9.1 vCPU-hours."]}}